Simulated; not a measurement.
{"material": "amorphous SiO₂/largely crystalline HfO₂ with an oxide layer of Ge, at 10.9×10¹⁴ cations/cm²", "family": "thinner and thicker dipole layers between amorphous silica and largely crystalline hafnia", "design": {"dopant": "Ge", "codopant": null, "share": 50, "cations": 12}, "added_cations_1e14_per_cm2": {"Ge": 10.88}, "method": "Learned potentials made this structure. NEP89 quenched the two films, and PET-MAD relaxed them, and then, with every mass set to 25 u, melted the middle of the stack at 5000 K, held it at 3200 K for 4.5 ps, cooled it to 1400 K in 9 ps and then to 100 K, and relaxed it. r²SCAN at 500 eV (PAW, Γ point, dipole correction) then relaxed it for up to 12 steps, towards 0.12 eV/Å. Atoms tagged 0 stayed where the potentials put them, and those tagged 2 moved as one body. The undoped stacks' and crystalline oxides' values were calculated beforehand in the DFT code, with the same PAW files. A threshold shift is the vacuum step of a blank, which is the same stack with a layer of HfO₂, less this stack's. The blank's layer has as many cations as this one. What HSE06 adds to the blank is taken from a blank with eight. No cell was tested for whether bonds still join the silica to the hafnia.", "check_against_measurements": "At this dose the method failed its check. With La, Al and Y, mean shifts from the blank were 0.37 V off, where predicting no shift gives 0.29, though the three came out in the measured order. From the stack with no layer, which wasn't the check's zero, they were 0.20 V off. The measured values were interpolated or scaled from other doses, and the other elements and quantities are unchecked at this one. No measured shift was compared for Ge.", "limits": "There is no silicon channel, gate metal or fixed charge, and the layer was put at the interface by hand. The potentials have no explicit long-range electrostatics. PET-MAD's energies favour large dipoles more than r²SCAN's do, so it probably exaggerates differences between layers. The slab's free faces can set its gap. The melt's height is fixed by an assumed volume for each oxide, which the added thickness mostly repeats.", "note": "This is one small glass. Its step scatters from glass to glass by 0.6 to 1.2 V, depending on the layer, so only the mean of many is a prediction. A state's shares are as the DFT code divides it among the atoms, and another division would give other shares.", "zero_of_the_shifts": "The blank only adds HfO₂ to HfO₂, which should shift nothing, yet its vacuum step lies 0.41 ± 0.05 V from that of the stack with no layer, for an unknown cause. So the zero of these shifts is unsure by about that much, and those from the blank were mostly more negative than the measured ones. This layer's mean shift is negative from the blank and positive from the stack with no layer, so the calculation doesn't show which way it moves a threshold.", "threshold_shift_of_all_cells_V": {"mean": -0.323, "standard_error": 0.074, "cells": 127, "mean_from_the_stack_with_no_layer": 0.088}, "r2SCAN": {"vacuum_step_hafnia_less_silica_eV": -1.012, "slab_gap_eV": 3.603, "highest_filled_state_shares": {"Si": 0.0, "O": 0.95, "Hf": 0.05, "Ge": 0.0}, "lowest_empty_state_shares": {"Si": 0.05, "O": 0.59, "Hf": 0.06, "Ge": 0.3}, "threshold_shift_V": -0.442, "largest_force_left_eV_per_angstrom": 0.096, "dopants": {"Ge": {"effective_coordination_number": 4.1, "oxygen_bond_angstrom": 1.773, "share_of_its_oxygens_on_Si": 0.44, "share_of_its_oxygens_on_Hf": 0.38}}, "Si_O_Si_bridges": 38, "oxygens_on_one_Si": 20, "O_O_bonds": 0}, "structure_from_the_learned_potentials": {"cell_angstrom": [10.5, 10.5, 30.0], "elements": "Si O O O O Si O Si O O O O O O O O Si O O O O Si Si O Si Si Si Si O O O O O O O O O Si O O O Si Si O O O Si O Si Si Si Si O O Si O O O O O O O Si Si O O Si Si O Si O O O O O O O Hf O O O O O O Hf Hf Hf Hf Hf Hf Hf O O Hf Hf Hf Hf Hf Hf Hf Hf Hf Hf O O O O O Hf O O O Hf O O Hf O O O O O O O O O O O O O Hf O O Hf O O O O O Hf O O O O O O O Ge O Ge O O O O Ge Ge O Ge O O Ge O O Ge Ge O O O O O O O Ge Ge O O O O Ge Ge O", "tags": "000001100110010111111111100010001000000110111110011101001001010011111110221112121112121112222121111112212212211121221112221222122211222211122112111111111111111111111111111111111111", "positions_angstrom": [[9.438, 1.567, 7.147], [3.667, 6.087, 7.307], [10.252, 8.343, 5.527], [7.912, 2.169, 7.3], [0.241, 3.894, 8.428], [2.358, 7.67, 13.152], [7.476, 9.157, 16.865], [0.986, 3.529, 7.055], [6.335, 0.138, 7.062], [6.571, 6.189, 11.784], [6.54, 9.784, 13.257], [3.45, 8.221, 8.83], [4.907, 9.695, 5.17], [1.376, 2.357, 10.288], [9.073, 8.654, 8.026], [2.836, 6.476, 14.194], [3.446, 5.033, 14.84], [6.626, 2.741, 11.184], [0.194, 4.73, 10.813], [8.874, 9.156, 14.25], [9.314, 2.845, 15.051], [6.23, 7.155, 10.534], [10.359, 0.991, 12.718], [0.609, 0.22, 13.927], [9.786, 4.796, 9.384], [6.342, 1.71, 7.417], [2.511, 9.424, 8.24], [1.383, 8.343, 5.73], [3.333, 8.939, 13.384], [2.467, 2.821, 7.177], [5.47, 8.047, 7.11], [5.261, 2.635, 6.601], [9.147, 6.659, 12.392], [9.355, 0.16, 6.367], [1.267, 4.969, 6.381], [10.402, 2.577, 6.291], [9.43, 6.233, 8.767], [3.481, 10.419, 5.582], [10.253, 1.352, 8.541], [1.808, 10.344, 9.333], [5.394, 6.508, 9.3], [2.72, 5.62, 6.06], [7.796, 5.879, 12.819], [8.255, 4.377, 9.809], [5.773, 1.884, 8.915], [5.301, 8.348, 11.132], [0.36, 3.152, 11.274], [7.583, 8.795, 5.782], [6.082, 9.27, 6.246], [6.054, 1.444, 10.418], [7.898, 10.386, 13.913], [9.074, 7.712, 9.308], [2.229, 6.995, 5.296], [0.156, 0.323, 11.237], [9.071, 9.065, 6.438], [2.196, 9.582, 5.011], [9.342, 2.551, 10.997], [1.453, 8.596, 7.336], [3.56, 4.339, 5.394], [7.62, 7.754, 9.983], [3.37, 10.364, 7.222], [10.23, 8.13, 10.386], [4.518, 7.212, 8.119], [3.714, 2.834, 6.08], [3.33, 1.061, 14.346], [9.141, 4.877, 16.72], [8.124, 5.406, 17.834], [8.032, 3.49, 11.168], [5.041, 5.004, 14.66], [0.718, 0.93, 9.813], [4.814, 0.769, 11.281], [3.457, 1.497, 5.151], [0.288, 9.758, 22.962], [3.792, 1.985, 23.17], [0.492, 0.876, 19.046], [1.759, 8.908, 15.489], [5.14, 0.662, 20.788], [7.291, 0.512, 24.551], [5.387, 3.241, 21.473], [7.287, 9.758, 22.964], [2.098, 3.197, 21.407], [2.772, 7.611, 17.673], [2.12, 8.426, 21.075], [5.539, 6.919, 24.982], [7.364, 0.161, 21.078], [3.79, 0.511, 24.549], [7.039, 7.733, 20.036], [9.334, 2.214, 19.436], [9.34, 8.683, 17.601], [2.039, 8.35, 23.446], [9.04, 3.103, 23.466], [9.038, 4.477, 24.936], [2.041, 1.662, 24.986], [1.488, 6.846, 16.08], [5.54, 8.349, 23.446], [1.515, 7.121, 19.455], [0.578, 4.479, 20.881], [7.037, 4.01, 20.674], [3.79, 2.281, 20.699], [3.932, 9.567, 20.613], [0.64, 10.103, 20.75], [7.289, 5.769, 24.561], [3.789, 5.769, 24.56], [5.66, 8.614, 21.313], [9.039, 6.918, 24.982], [5.538, 9.723, 24.913], [6.653, 5.91, 20.475], [2.037, 4.477, 24.935], [5.54, 3.101, 23.467], [0.559, 5.439, 14.841], [1.92, 7.002, 11.712], [0.35, 3.569, 19.074], [0.289, 5.768, 24.559], [0.209, 8.76, 19.174], [3.787, 4.509, 22.981], [0.29, 0.512, 24.55], [9.397, 0.693, 20.939], [2.398, 5.257, 19.74], [6.677, 5.613, 17.116], [0.288, 4.51, 22.98], [5.539, 4.477, 24.935], [7.29, 4.511, 22.98], [2.792, 2.346, 18.882], [0.29, 1.987, 23.171], [9.042, 9.722, 24.914], [2.038, 6.918, 24.98], [5.221, 3.436, 19.094], [3.79, 7.233, 23.165], [0.288, 7.232, 23.163], [9.04, 8.348, 23.447], [0.118, 6.32, 20.54], [9.178, 3.502, 21.192], [2.041, 3.101, 23.466], [9.04, 1.661, 24.988], [7.289, 7.232, 23.164], [7.291, 1.987, 23.172], [5.171, 8.409, 18.869], [0.9, 5.947, 17.775], [2.159, 4.229, 18.024], [5.542, 1.662, 24.989], [2.04, 9.724, 24.915], [2.419, 0.556, 21.031], [8.464, 8.581, 21.19], [3.785, 9.757, 22.962], [1.166, 3.231, 16.426], [8.332, 1.47, 17.609], [6.13, 6.076, 15.532], [2.81, 3.655, 14.295], [4.359, 8.312, 17.304], [3.85, 3.019, 16.7], [8.748, 0.919, 12.988], [8.091, 4.16, 18.886], [0.534, 2.527, 12.767], [10.323, 4.155, 15.673], [8.008, 2.193, 15.965], [0.729, 8.086, 13.444], [5.872, 9.882, 11.66], [8.392, 6.911, 18.478], [2.954, 5.32, 16.376], [3.145, 9.92, 14.923], [7.058, 0.139, 10.54], [4.286, 9.709, 16.225], [10.488, 9.404, 14.997], [0.143, 7.351, 11.886], [8.119, 4.306, 12.57], [3.03, 10.0, 18.798], [2.119, 0.896, 16.503], [10.065, 10.196, 16.536], [10.146, 7.717, 16.099], [7.371, 0.78, 15.188], [7.413, 1.955, 20.136], [2.704, 2.293, 15.474], [2.078, 0.838, 18.237], [6.6, 3.152, 16.324], [7.538, 9.84, 19.24], [7.426, 6.238, 14.359], [5.558, 0.955, 17.747], [7.042, 0.09, 17.694], [5.385, 2.71, 17.537], [5.062, 7.356, 15.978]]}, "structure_after_r2SCAN": {"cell_angstrom": [10.5, 10.5, 30.0], "elements": "Si O O O O Si O Si O O O O O O O O Si O O O O Si Si O Si Si Si Si O O O O O O O O O Si O O O Si Si O O O Si O Si Si Si Si O O Si O O O O O O O Si Si O O Si Si O Si O O O O O O O Hf O O O O O O Hf Hf Hf Hf Hf Hf Hf O O Hf Hf Hf Hf Hf Hf Hf Hf Hf Hf O O O O O Hf O O O Hf O O Hf O O O O O O O O O O O O O Hf O O Hf O O O O O Hf O O O O O O O Ge O Ge O O O O Ge Ge O Ge O O Ge O O Ge Ge O O O O O O O Ge Ge O O O O Ge Ge O", "tags": "000001100110010111111111100010001000000110111110011101001001010011111110221112121112121112222121111112212212211121221112221222122211222211122112111111111111111111111111111111111111", "positions_angstrom": [[9.438, 1.567, 7.147], [3.667, 6.087, 7.307], [10.252, 8.343, 5.527], [7.912, 2.169, 7.3], [0.241, 3.894, 8.428], [2.389, 7.581, 13.06], [7.515, 8.986, 16.747], [0.986, 3.529, 7.055], [6.335, 0.138, 7.062], [6.573, 6.152, 11.75], [6.566, 9.702, 13.196], [3.45, 8.221, 8.83], [4.907, 9.695, 5.17], [1.369, 2.345, 10.288], [9.073, 8.654, 8.026], [2.87, 6.381, 14.089], [3.493, 4.935, 14.723], [6.624, 2.71, 11.178], [0.172, 4.708, 10.815], [8.915, 9.063, 14.17], [9.315, 2.738, 14.926], [6.231, 7.126, 10.51], [10.36, 0.937, 12.702], [0.62, 0.144, 13.883], [9.777, 4.79, 9.378], [6.342, 1.71, 7.417], [2.511, 9.424, 8.24], [1.383, 8.343, 5.73], [3.356, 8.852, 13.286], [2.467, 2.821, 7.177], [5.47, 8.047, 7.11], [5.261, 2.635, 6.601], [9.133, 6.632, 12.311], [9.355, 0.16, 6.367], [1.267, 4.969, 6.381], [10.402, 2.577, 6.291], [9.43, 6.233, 8.767], [3.481, 10.419, 5.582], [10.253, 1.352, 8.541], [1.816, 10.345, 9.331], [5.396, 6.482, 9.278], [2.72, 5.62, 6.06], [7.802, 5.85, 12.786], [8.245, 4.366, 9.798], [5.77, 1.876, 8.912], [5.292, 8.316, 11.091], [0.34, 3.126, 11.269], [7.583, 8.795, 5.782], [6.082, 9.27, 6.246], [6.05, 1.419, 10.409], [7.922, 10.285, 13.864], [9.07, 7.71, 9.304], [2.229, 6.995, 5.296], [0.146, 0.303, 11.211], [9.071, 9.065, 6.438], [2.196, 9.582, 5.011], [9.328, 2.532, 10.972], [1.453, 8.596, 7.336], [3.56, 4.339, 5.394], [7.613, 7.75, 9.97], [3.37, 10.364, 7.222], [10.227, 8.127, 10.373], [4.518, 7.212, 8.119], [3.714, 2.834, 6.08], [3.35, 0.966, 14.203], [9.165, 4.751, 16.589], [8.176, 5.266, 17.732], [8.022, 3.469, 11.15], [5.093, 4.923, 14.569], [0.718, 0.92, 9.805], [4.815, 0.731, 11.267], [3.457, 1.497, 5.151], [0.422, 9.612, 22.835], [3.927, 1.838, 23.044], [0.559, 0.713, 18.923], [1.794, 8.808, 15.401], [5.238, 0.523, 20.646], [7.425, 0.366, 24.424], [5.529, 3.101, 21.339], [7.421, 9.611, 22.837], [2.239, 3.058, 21.276], [2.81, 7.482, 17.558], [2.24, 8.271, 20.94], [5.673, 6.772, 24.855], [7.449, 0.017, 20.948], [3.925, 0.364, 24.423], [7.126, 7.587, 19.921], [9.418, 2.058, 19.32], [9.383, 8.561, 17.539], [2.173, 8.203, 23.32], [9.174, 2.956, 23.34], [9.172, 4.33, 24.809], [2.175, 1.516, 24.859], [1.512, 6.726, 15.971], [5.674, 8.202, 23.32], [1.583, 6.968, 19.342], [0.7, 4.312, 20.756], [7.187, 3.891, 20.612], [3.93, 2.164, 20.527], [4.036, 9.425, 20.467], [0.741, 9.961, 20.63], [7.423, 5.622, 24.434], [3.923, 5.623, 24.434], [5.786, 8.505, 21.193], [9.173, 6.771, 24.855], [5.672, 9.577, 24.787], [6.722, 5.768, 20.344], [2.171, 4.33, 24.808], [5.675, 2.954, 23.34], [0.573, 5.337, 14.715], [1.924, 6.928, 11.625], [0.43, 3.417, 18.946], [0.423, 5.622, 24.433], [0.288, 8.604, 19.077], [3.922, 4.362, 22.854], [0.424, 0.366, 24.423], [9.486, 0.539, 20.828], [2.484, 5.106, 19.596], [6.708, 5.49, 17.058], [0.422, 4.364, 22.853], [5.673, 4.33, 24.808], [7.424, 4.364, 22.854], [2.846, 2.186, 18.741], [0.424, 1.84, 23.044], [9.176, 9.575, 24.788], [2.172, 6.772, 24.853], [5.198, 3.269, 18.966], [3.924, 7.086, 23.038], [0.423, 7.085, 23.036], [9.174, 8.201, 23.32], [0.217, 6.153, 20.449], [9.31, 3.34, 21.088], [2.176, 2.954, 23.34], [9.175, 1.514, 24.862], [7.423, 7.085, 23.037], [7.426, 1.84, 23.045], [5.217, 8.323, 18.77], [0.948, 5.808, 17.66], [2.217, 4.081, 17.894], [5.676, 1.515, 24.862], [2.175, 9.577, 24.788], [2.525, 0.401, 20.878], [8.556, 8.426, 21.046], [3.919, 9.611, 22.835], [1.195, 3.114, 16.271], [8.378, 1.369, 17.502], [6.153, 5.99, 15.486], [2.864, 3.567, 14.153], [4.365, 8.254, 17.217], [3.874, 2.881, 16.551], [8.749, 0.85, 12.955], [8.175, 4.029, 18.791], [0.511, 2.484, 12.755], [10.344, 4.039, 15.533], [8.027, 2.107, 15.879], [0.76, 7.995, 13.382], [5.872, 9.841, 11.621], [8.475, 6.766, 18.372], [2.987, 5.195, 16.254], [3.16, 9.84, 14.824], [7.052, 0.114, 10.508], [4.341, 9.616, 16.084], [10.524, 9.297, 14.938], [0.152, 7.287, 11.834], [8.124, 4.278, 12.552], [3.119, 9.859, 18.633], [2.149, 0.779, 16.358], [10.102, 10.075, 16.48], [10.188, 7.606, 16.018], [7.393, 0.656, 15.155], [7.504, 1.83, 20.031], [2.718, 2.198, 15.322], [2.137, 0.69, 18.094], [6.611, 3.05, 16.228], [7.67, 9.715, 19.086], [7.444, 6.218, 14.319], [5.622, 0.807, 17.637], [7.112, -0.047, 17.536], [5.388, 2.552, 17.408], [5.073, 7.251, 15.929]]}, "run_times": ["melt and quench of 2 cells with the learned potential PET-MAD, 64 runs (180 atoms): 3,212 to 9,440 s each on 4 vCPUs (AMD EPYC, Intel Xeon).", "r²SCAN relaxation, 128 runs (180 atoms): 86 to 940 s each on 16 vCPUs (AMD EPYC, Intel Xeon).", "HSE06 single point, 4 runs (180 atoms): 495 to 1,134 s each on 16 vCPUs (AMD EPYC)."]}